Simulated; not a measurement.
{"title": "A matched pair for the selective deposition of W: WCl₅, with no inhibitor, on Ru(0001) and on SiO₂", "precursor": "WCl₅ [tungsten pentachloride]", "co-reactant": "H₂ [hydrogen]", "series": ["Selective deposition: WCl₅ [tungsten pentachloride], with no inhibitor, on two surfaces. The first is each member in turn, and the second is amorphous SiO₂ with 4.1 OH per nm²", "Selective deposition: each precursor, with no inhibitor, on two surfaces. The first is bare Ru(0001), and the second is amorphous SiO₂ with 4.1 OH per nm²"], "method": "Plane-wave PAW DFT, on periodic slabs. Learned potentials quenched any glass and proposed the poses and paths, and r²SCAN+rVV10 refined the lowest, so it gives the structures, bond lengths and charges. The other functionals' energies are single points on those structures, with hybrids only where the slab has a gap. A lower pose or path may exist, and only a few sorts of first reaction were searched.", "known_errors": "Such calculations failed our test of whether they predict a measured selectivity. A kinetic rule, which we fixed beforehand, turned their energies into a call of growth on one surface, on the other, or with no selectivity. It was right for 22 of 50 published cases (44%), where always saying “no selectivity” is right for 25. Of the 25 selective cases it got 6 and had 3 backwards, and it called 9 of the other 25 selective. Where all the functionals agreed it was right for 19 of 38. On 24 further cases it got 11, as does that same guess. This tests the slabs, the energies and that rule together, and says nothing of any one energy's accuracy. The simpler comparisons of rates that are given here weren't tested themselves, and neither they nor the methods' agreement should be read as a forecast of whether or where a film grows. Each surface is one small, ideal patch, which is taken to stay as it is. A rate is that of the most reactive site that was found, however scarce, so a face with few such sites can seem as reactive as one with many. Steps, grain boundaries, dirt, later reactions, the precursor's decomposition in the gas and the growth of nuclei are left out, so a ratio of first steps' rates isn't a film's selectivity. This method's transition states missed our check against measurements: r²SCAN+rVV10 put 18 of 19, mostly of small molecules on silicon and metals, lower against the gas than experiments do, and was off by 0.38 eV on average (76% of their mean size, or 3.7 decades in a rate at 250 °C), and rev-vdW-DF2 by 0.30 eV (59%). A second check judged r²SCAN+rVV10's mean errors by pass marks that we fixed beforehand. Its measurements are mostly of small molecules, and its desorptions mostly of weakly bound ones, near 200 K. The 55 free-energy barriers to desorption from metals were 22% off, mostly too high, which passes, but is no better than guessing one value for all (rev-vdW-DF2 was 30% off, mostly too low, and misses). Without Au and Ag r²SCAN+rVV10's error is 32%, which would miss. The 31 on bare oxides and graphite were 18% off, which passes (rev-vdW-DF2 was 29% off, and misses). The 20 prefactors of desorption were 1.5 decades off, mostly too high, which only just passes, but is no better than guessing one value for all. The 16 free-energy barriers to a first reaction on metals were 26% off, mostly too low, which misses (rev-vdW-DF2 was 26% off, mostly too low, and misses). The 14 free-energy barriers to a layer's decomposition on metals were 51% off, mostly too high, which misses, and is no better than guessing one value for all (rev-vdW-DF2 was 50% off, and misses). The worst was four times too high, in a perfect layer that left its fragments no free site, and 3 more layers gave no value. The 10 chances that a precursor reacts at a collision were 4.2 decades off, too high in 8, which misses, and is no better than guessing one value for all (rev-vdW-DF2 was 4.0 decades off, too high in 8, and misses). About half of those references are our estimates from the dose that saturates a face, whereas the calculation is for its best site. The 12 chances that H₂ or CH₄ reacts at a collision with a metal were 1.6 decades off, too high in 12, which passes (rev-vdW-DF2 was 1.0 decades off, too high in 10, and passes). The 43 full layers' densities were 27% off, which misses. On metals the outcome was right for 42 of 43 molecules that react on heating, and 18 of 27 that leave whole, which misses. Another 5 of its slowest cases hadn't ended. No rate was checked for a precursor of Mo, Ru or Hf, on a native oxide, or for any precursor on a layer. The SiO₂ slab isn't in its lowest form. The values here count from the slab as it was prepared, unless they say otherwise.", "definitions": "Energies are electronic ones, in eV, with no zero-point term. A binding energy, a top and a reaction energy count from the surface and the molecule apart, and are negative where they lie lower. A reaction's top is its highest saddle, or what stands in for one, and its products may lie higher still. Its barrier is that top above the whole molecule's bound state, as it's given. No barrier was searched between that state and the gas or a path's start, so the desorption barrier is taken as the binding's size. A reaction's values are those of the site where its path was followed, and its product may lie lower at another. A table of the fastest reaction's rates takes each method's own fastest at each temperature. A star marks what is bound to the surface, and ·H a molecule or ligand that has taken up a hydrogen.", "rates": {"about": "Rates are by transition-state theory, from each named method's energies on r²SCAN+rVV10's structures, with a value for each temperature. The spread is the range of the methods' logarithms. rev-vdW-DF2 and optB88-vdW are close kin, so their agreement shows little. Gases are ideal, with their translation, rigid rotation, symmetry number and spin. Calculated vibrations are r²SCAN+rVV10's harmonic ones, of the whole molecule and of the surface's light atoms that it engages. A small imaginary one counts as real, and any under 50 cm⁻¹ is raised to that. Estimated vibrations come from a rule of ours, which turns a gas's rigid motions into soft vibrations and is fitted to calculated ones, so their prefactors are only typical ones. On 919 calculated states, most of them outside that fit, it misses the free energy's thermal part by 12% on average (about 13-fold in a rate at 280 °C), and by far more with bulky ligands, so it's shifted to match a like calculated state where there is one. Every site is taken to cover 0.2 nm², to match the calculated one, to ignore its neighbours and to trap each molecule that strikes it while it's empty. Desorption follows from that by detailed balance. “At once” marks a constant over kT/h, about 10¹³ s⁻¹, where this theory fails and no spread is given. A reaction's rate is how fast an unreacted site is converted for good, if that were its only reaction. A product can fall back until its by-product leaves, or until a further step uses it up, which is assumed to take a second. Only the time that a site spends unreacted is counted, so a rate can exceed that step's. An H atom that splits off an arriving molecule on a metal is assumed not to return. The rate includes the wait for a molecule, so it can't exceed the collisions, and methods that all reach that limit may still differ on the barrier. Tunnelling, other conformers and a weakly bound molecule's free gliding are left out, so the spread isn't the whole error. These are single steps on an ideal face, and not rates of growth.", "celsius": [250, 400, 550], "pressures_Pa": {"precursor": 10, "co-reactant": 100}}, "surfaces": {"Ru(0001)": {"is": "bare Ru(0001)", "work_function_eV": {"r²SCAN+rVV10": 5.15}}, "SiO₂": {"is": "amorphous SiO₂ with 4.1 OH per nm²", "note": "This is one patch of 1.5 nm² of one glass, whose sites differ from each other and from other patches'. It has strained small rings, and hollows about 5 Å deep.", "slab's_band_edges_from_the_vacuum_eV": {"r²SCAN+rVV10": {"highest_filled": -8.15, "lowest_empty": -1.93}, "HSE06-D3(BJ)": {"highest_filled": -9.09, "lowest_empty": -1.75}}}}, "precursor_on_the_clean_surfaces": {"Ru(0001)": {"cell": "1.01 nm², 64 atoms before the gas, 3×3 k-points and 510 eV", "whole_molecule": {"held_by": "3 bonds between its W and the face's Ru and 6 bonds between its Cl and the face's Ru", "shortest_distances_Å": {"its W to the face's Ru": 2.47, "its Cl to the face's Ru": 2.4}, "its_most_stretched_bond": "W–Cl, by 14%", "bader_charge_of_the_bound_molecule_e": -0.9, "binding_energy_eV": {"r²SCAN+rVV10": -5.34, "rev-vdW-DF2": -4.73, "optB88-vdW": -4.58, "spread": "0.76 eV (14%)"}, "vibrations": "calculated", "desorption": {"log10_prefactor_per_second_at_400_C": 18.3, "log10_rate_constant_per_second": {"r²SCAN+rVV10": [-31.9, -20.7, -13.6], "rev-vdW-DF2": [-26.0, -16.1, -9.8], "optB88-vdW": [-24.5, -15.0, -8.9], "spread": [7.4, 5.7, 4.7]}}}, "fastest_reaction_by_r²SCAN+rVV10_at_400_C": {"equation": "WCl₅ → WCl₃* + Cl* + Cl*, in which further bonds part too", "sort": "scission of its W–Cl bond", "lengths_at_its_top_Å": {"W–Cl, parting": 3.11}, "bader_charge_of_the_gas's_atoms_at_its_end_e": -1.04, "barrier_eV": {"r²SCAN+rVV10": 0.18, "rev-vdW-DF2": 0.17, "optB88-vdW": 0.17, "spread": "0.01 eV (6%)"}, "reaction_energy_eV": {"r²SCAN+rVV10": -6.03, "rev-vdW-DF2": -5.42, "optB88-vdW": -5.24, "spread": "0.79 eV (13%)"}, "vibrations": "calculated", "log10_prefactor_per_second_at_400_C": 12.8, "notes_on_the_results": {"doubts": ["Bonds other than its own changed too, and the energies include that."]}}, "log10_rate_of_the_fastest_reaction_per_site_per_second": {"r²SCAN+rVV10": [4.1, 4.0, 3.8], "rev-vdW-DF2": [4.1, 4.0, 3.8], "optB88-vdW": [4.1, 4.0, 3.8], "spread": [0.0, 0.0, 0.0]}}, "SiO₂": {"cell": "1.45 nm², 101 atoms before the gas, 1×1 k-points and 540 eV", "whole_molecule": {"held_by": "1 bond between its W and the face's O and 3 hydrogen bonds between its Cl and the face's H", "shortest_distances_Å": {"its W to the face's O": 2.2, "its Cl to the face's H": 2.15}, "its_most_stretched_bond": "W–Cl, by 5%", "bader_charge_of_the_bound_molecule_e": -0.04, "binding_energy_eV": {"r²SCAN+rVV10": -1.17, "rev-vdW-DF2": -0.98, "optB88-vdW": -1.15, "HSE06-D3(BJ)": -1.2, "spread": "0.22 eV (19%)"}, "vibrations": "calculated", "desorption": {"log10_prefactor_per_second_at_400_C": 17.8, "log10_rate_constant_per_second": {"r²SCAN+rVV10": [7.5, 9.8, 11.3], "rev-vdW-DF2": [9.3, 11.2, 12.4], "optB88-vdW": [7.7, 10.0, 11.4], "HSE06-D3(BJ)": [7.2, 9.6, 11.0], "spread": [2.1, 1.6, 1.4]}}}, "fastest_reaction_by_r²SCAN+rVV10_at_400_C": {"equation": "O–H* + WCl₅ → O–WCl₄* + HCl", "doubts": ["Some of these results are doubtful; see the notes after them."], "sort": "exchange of its Cl with the face's O–H", "lengths_at_its_top_Å": {"O–H, parting": 2.39, "H–Cl, forming": 1.3, "W–O, forming": 1.86}, "barrier_eV": {"r²SCAN+rVV10": 0.62, "rev-vdW-DF2": 0.63, "optB88-vdW": 0.6, "HSE06-D3(BJ)": 0.64, "spread": "0.04 eV (6%)"}, "reaction_energy_with_the_by_product_in_the_gas_eV": {"r²SCAN+rVV10": -0.64, "rev-vdW-DF2": -0.42, "optB88-vdW": -0.58, "HSE06-D3(BJ)": -0.64, "spread": "0.22 eV (34%)"}, "the_same_with_the_product_settled_to_a_lower_form_which_the_rates_do_not_use_eV": {"r²SCAN+rVV10": -0.91, "rev-vdW-DF2": -0.72, "optB88-vdW": -0.87, "HSE06-D3(BJ)": -0.96, "spread": "0.24 eV (26%)"}, "desorption_barrier_of_the_by_product_eV": "The products lie under 0.1 eV higher apart than where the path ended, which may be a strained state.", "vibrations": "calculated", "log10_prefactor_per_second_at_400_C": 13.7, "notes_on_the_results": {"doubts": ["Another proposed path, which might be lower, came to nothing in DFT.", "Its saddle is very loose, or another motion's."]}}, "log10_rate_of_the_fastest_reaction_per_site_per_second": {"r²SCAN+rVV10": [4.0, 3.4, 2.8], "rev-vdW-DF2": [2.7, 2.1, 1.7], "optB88-vdW": [4.0, 3.3, 2.8], "HSE06-D3(BJ)": [4.0, 3.4, 2.9], "spread": [1.3, 1.3, 1.2]}, "other_reactions": [{"equation": "WCl₅ → WCl₄* + Cl*", "r²SCAN+rVV10": {"reaction_energy_eV": -1.25}}]}}, "co_reactant_on_the_clean_surface": {"Ru(0001)": {"cell": "1.01 nm², 64 atoms before the gas, 3×3 k-points and 510 eV", "doubts": ["Some of these results are doubtful; see the notes after them."], "whole_molecule": {"held_by": "2 bonds between its H and the face's Ru", "shortest_distances_Å": {"its H to the face's Ru": 1.7}, "its_most_stretched_bond": "H–H, by 28%", "bader_charge_of_the_bound_molecule_e": -0.07, "binding_energy_eV": {"r²SCAN+rVV10": -0.68, "rev-vdW-DF2": -0.51, "optB88-vdW": -0.43, "spread": "0.25 eV (37%)"}, "vibrations": "calculated", "desorption": {"log10_prefactor_per_second_at_400_C": 14.5, "log10_rate_constant_per_second": {"r²SCAN+rVV10": [8.5, 9.9, 10.7], "rev-vdW-DF2": [10.2, 11.2, 11.8], "optB88-vdW": [11.0, 11.8, 12.3], "spread": [2.5, 1.9, 1.6]}}}, "fastest_reaction_by_r²SCAN+rVV10_at_400_C": {"equation": "H₂ → H* + H*", "doubts": ["Some of these results are doubtful; see the notes after them."], "sort": "scission of its H–H bond", "lengths_at_its_top_Å": {"H–H, parting": 1.17}, "bader_charge_of_the_gas's_atoms_at_its_end_e": -0.56, "barrier_eV": {"r²SCAN+rVV10": 0.02, "rev-vdW-DF2": 0.03, "optB88-vdW": 0.04, "spread": "0.02 eV"}, "top_eV": {"r²SCAN+rVV10": -0.66, "rev-vdW-DF2": -0.48, "optB88-vdW": -0.38, "spread": "0.28 eV (42%)"}, "reaction_energy_eV": {"r²SCAN+rVV10": -1.38, "rev-vdW-DF2": -1.17, "optB88-vdW": -1.04, "spread": "0.34 eV (25%)"}, "vibrations": "calculated", "notes_on_the_results": {"doubts": ["By r²SCAN+rVV10 at 400 °C its H could return within a second, so its rate holds only if that H is carried off."]}}, "log10_rate_of_the_fastest_reaction_per_site_per_second": {"r²SCAN+rVV10": [6.2, 6.2, 6.1], "rev-vdW-DF2": [6.2, 6.2, 6.1], "optB88-vdW": [6.2, 6.1, 6.1], "spread": [0.0, 0.1, 0.0]}, "notes_on_the_results": {"doubts": ["The bound molecule has a bond far longer than in the gas (H–H, by 28%), so it's only loosely called whole."]}}}, "co_reactant_on_what_the_precursor_leaves_at_250_C": {"SiO₂": {"the_fragment": "It's the product of O–H* + WCl₅ → O–WCl₄* + HCl. The fragment is taken as given. By r²SCAN+rVV10 at 250 °C and 10 Pa it forms at 10^4.0 s⁻¹ for each site. That first reaction has doubts of its own. An atom that is called the face's may be the fragment's.", "cell": "1.45 nm², 105 atoms before the gas, 1×1 k-points and 540 eV", "whole_molecule": {"held_by": "no bond or hydrogen bond, going by distances", "shortest_distances_Å": {"its H to the face's Cl": 3.14}, "bader_charge_of_the_bound_molecule_e": 0.0, "binding_energy_eV": {"r²SCAN+rVV10": -0.07, "rev-vdW-DF2": -0.06, "optB88-vdW": -0.09, "HSE06-D3(BJ)": -0.08, "spread": "0.03 eV"}, "vibrations": "calculated", "desorption": {"log10_prefactor_per_second_at_400_C": 12.2, "log10_rate_constant_per_second": {"r²SCAN+rVV10": [12.7, 12.6, 12.5], "rev-vdW-DF2": [12.7, 12.6, 12.6], "optB88-vdW": [12.5, 12.5, 12.4], "HSE06-D3(BJ)": [12.5, 12.5, 12.4], "spread": [0.2, 0.1, 0.2]}}}, "fastest_reaction_by_r²SCAN+rVV10_at_400_C": {"equation": "WCl₄* + H₂ → WHCl₃* + HCl", "doubts": ["Some of these results are doubtful; see the notes after them."], "sort": "transfer of its hydrogen to the fragment's Cl", "lengths_at_its_top_Å": {"H–H, parting": 0.74, "H–Cl, forming": 3.07, "W–H, forming": 4.13}, "barrier_eV": {"r²SCAN+rVV10": 1.04, "rev-vdW-DF2": 0.97, "optB88-vdW": 1.0, "HSE06-D3(BJ)": 0.99, "spread": "0.07 eV (7%)"}, "top_eV": {"r²SCAN+rVV10": 0.97, "rev-vdW-DF2": 0.91, "optB88-vdW": 0.91, "HSE06-D3(BJ)": 0.9, "spread": "0.07 eV (7%)"}, "the_same_with_the_product_settled_to_a_lower_form_which_the_rates_do_not_use_eV": {"r²SCAN+rVV10": 1.07, "rev-vdW-DF2": 1.07, "optB88-vdW": 1.12, "HSE06-D3(BJ)": 0.94, "spread": "0.18 eV (17%)"}, "vibrations": "calculated", "log10_prefactor_per_second_at_400_C": 11.4, "notes_on_the_results": {"doubts": ["Its saddle is very loose, or another motion's."]}}}}, "comparison": {"about": "These are calculated steps on ideal slabs, and no forecast of whether or where a film grows, even where the methods agree. A rule that we built on such steps called 22 of 50 published cases of selective deposition rightly (44%), where always saying “no selectivity” gets 25. What follows comes from the same states as the rates above. The precursor's uptake is how often an empty site gains it for at least a second. Where the bound molecule stays that long, every collision is assumed to count, less any that a calculated saddle before that state turns back. Otherwise it's the collisions times the chance of its likeliest reaction that leaves its central atom there. It has a range where a product can fall back or carry that atom off, or where the whole molecule, if it ignored its neighbours, would fill most sites but leaves within a second, as the further step that uses that state up takes a second or no time. Where r²SCAN+rVV10 has a by-product leave within that second, its calculated exit is the further step, and gives no range.", "log10_of_the_precursor's_uptake_on_Ru(0001)_over_that_on_SiO₂": {"r²SCAN+rVV10": [0.1, 0.7, 1.2], "rev-vdW-DF2": [1.3, 2.0, 2.3], "optB88-vdW": [0.1, 0.7, 1.2], "spread": [1.2, 1.3, 1.1]}, "at_400_C": "By r²SCAN+rVV10, on Ru(0001) the precursor binds by 5.3 eV and stays, and is assumed to be taken up at every collision, which is an upper limit, as any barrier on its way in is left out. On SiO₂ the precursor is taken up by reacting (O–H* + WCl₅ → O–WCl₄* + HCl), at about 10^3 s⁻¹. Its calculated uptake is within tenfold on the two by r²SCAN+rVV10 and optB88-vdW, but at least tenfold faster on Ru(0001) by rev-vdW-DF2. It's over 1 s⁻¹ on both by all 3 methods."}}